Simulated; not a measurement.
{"formula": "Cs2LaCeS4", "space_group": "P-3m1", "property": "orbital make-up of the electronic states", "method": {"name": "r²SCAN+rVV10, with Löwdin's projections of the states", "program": "our DFT code", "known_error": "In our tests on 61 crystals, our DFT code and VASP agreed within 0.05 eV on a centre and 1 point on a share nine times in ten, but another choice of orbitals often changes a share by 10 to 60% of itself, and typically moves a centre by 0.1 eV, or by 0.3 for an early metal's d and 0.7 for a metal's p."}, "notes": ["Our DFT code projects the states on free atoms' orbitals, made orthogonal by Löwdin's method, and our own script averages over energy, so counts and shares are approximate.", "A shell's centre is the mean energy of the middle 80% of its filled states, over all its element's atoms, and its marks are the means around their 10% and 90% points. Its count includes its share of the bonds, so a formally empty shell has one too.", "Energies are from the valence-band top, and states are counted down to −12 eV, or −17 for Cs 5p, La 5d, Ce 5d and S 3p. A shell may have gaps between its marks, so its centre is a mean and needn't be a level. Weight in a distant band can pull a mark far out, and the centre too.", "The shares of the highest filled and the lowest empty state are means over any states that are degenerate with them. Those within 0.3 eV can differ, since a flatter band nearby can outweigh that state.", "The rest of the states lies in shells that aren't named, such as most elements' outer s, or in no orbital, as between the atoms. Most metals' empty p shells aren't projected on, so their neighbours' counts and shares take in part of that weight.", "The empty d shell of Cs isn't projected on, so the other atoms' shares take in part of that weight.", "The d shells of La and Ce are wide enough to take in part of the neighbours' states, so their weight in the filled states can be too high.", "The f shell of La is empty in the free atom, so its count is mixed in from other states, and its weight in the filled states depends much on the projection.", "These states are calculated without spin–orbit coupling, which would split Ce 4f and Cs 5p.", "The remaining notes are on the crystal's structure and ground state.", "r²SCAN leaves the 4f electron of trivalent Ce at the Fermi level, which can make an insulator a metal. A partly filled 4f shell has several states in r²SCAN, and a calculation can end in one that is up to 0.1 eV per atom above the lowest.", "Beside the open 4f shell of trivalent Ce, Eu or Yb, the gap in r²SCAN+rVV10 usually opens at the 4f levels, and was 4 to 8 times too narrow in our tests on five oxides.", "r²SCAN+rVV10 can choose the wrong magnetic order, or give one to a crystal that really has none."], "caution": "The crystal's structure or ground state is in some doubt; see the notes after the results.", "structure": {"cell": {"a": 4.281, "c": 16.034}, "sites": [["Cs", "2d", "1/3", "2/3", 0.2512], ["La", "1a", 0, 0, 0], ["Ce", "1b", 0, 0, 0.5], ["S", "2d", "1/3", "2/3", 0.5932], ["S", "2d", "1/3", "2/3", 0.9043]], "relaxed_in": "r²SCAN+rVV10", "starting_structure": "a calculated one from the Open Quantum Materials Database"}, "values": {"filled_shells": {"Cs 5p": {"electrons_per_atom": 6.0, "centre_eV": -9.58, "lower_mark_eV": -10.0, "upper_mark_eV": -9.4}, "La 5d": {"electrons_per_atom": 1.7, "centre_eV": null, "lower_mark_eV": null, "upper_mark_eV": -2.7}, "La 4f": {"electrons_per_atom": 0.2, "centre_eV": -2.47, "lower_mark_eV": -3.3, "upper_mark_eV": -2.2}, "Ce 5d": {"electrons_per_atom": 1.7, "centre_eV": null, "lower_mark_eV": null, "upper_mark_eV": -2.7}, "Ce 4f": {"electrons_per_atom": 1.2, "centre_eV": -0.31, "lower_mark_eV": -2.4, "upper_mark_eV": 0.0}, "S 3p": {"electrons_per_atom": 4.9, "centre_eV": -2.94, "lower_mark_eV": -3.7, "upper_mark_eV": -2.3}}, "shares_within_0.3_eV_of_the_valence_band_top_percent": {"Ce 4f": 99}, "shares_within_0.3_eV_of_the_conduction_band_bottom_percent": {"Ce 4f": 72, "Ce 5d": 11, "La 5d": 8, "S 3p": 2, "the rest": 8}, "shares_of_the_highest_filled_state_percent": {"Ce 4f": 100}, "shares_of_the_lowest_empty_state_percent": {"La 5d": 34, "Ce 5d": 32, "S 3p": 5, "the rest": 30}, "other_spins_edge_below_the_valence_band_top_eV": 2.08, "other_spins_edge_above_the_conduction_band_bottom_eV": 0.06, "top_and_bottom_have_opposite_spins": false}, "ground_state": {"method": "r²SCAN+rVV10", "program": "our DFT code", "energy_above_hull_meV_per_atom": 1, "magnetic_order": "ferromagnetic", "kind_of_order_is_decided_in_this_method": false}, "notes_on_the_results": {"notes": ["Part of La 5d lies far down, among the s bands, which pull its lower mark down to −12.5 eV, and can pull its centre too, which comes out at −4.22 eV, so neither is given as a value.", "Part of Ce 5d lies far down, among the s bands, which pull its lower mark down to −12.6 eV, and can pull its centre too, which comes out at −4.27 eV, so neither is given as a value.", "The highest energy at which Cs 5p holds most of the states is −9.25 eV, and the next band begins 5.00 eV above that.", "The remaining notes are on the crystal's structure and ground state.", "The magnetic order is undecided, since the lowest states are too close to rank with confidence."]}, "run_times": {"this_property": ["Our DFT code, r²SCAN+rVV10 single point with density of states (8 atoms, 192 k-points, 900-point k-mesh for the density of states, spin-polarised): 51 s on 16 vCPUs (Intel Xeon)."]}}